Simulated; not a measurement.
{"formula": "K2AcNpO6", "space_group": "P2_1/c", "property": "refractive index and optical absorption", "method": {"name": "r²SCAN by independent particles, moved to HSE06's gap, without excitons, local fields, phonons or spin–orbit coupling", "program": "dft", "known_error": "In our tests on 54 crystals with direct gaps over 1.2 eV, it missed the refractive index measured below the gap by 3% on average, while Abbe numbers were about a quarter too high, and absorption near the edge was often only half the measured."}, "notes": ["The onsets share the error of HSE06's gap. In our three tests on gaps that end in an empty f level, HSE06 without spin–orbit coupling lay 0 to 1.1 eV above the measured optical gap.", "The remaining notes are on the crystal's structure and ground state.", "Where empty 5f levels set the gap, that in r²SCAN can be far narrower than a hybrid functional's, and we haven't tested it against measurement.", "With spin–orbit coupling a gap in r²SCAN is usually too narrow, so it needn't be nearer the real one than the gap without."], "caution": "Some of these results are doubtful; see the notes after them.", "values": {"refractive_index_at_long_wavelengths": 1.97, "electronic_permittivity": 3.88, "refractive_index_at_589_nm": 2.03, "birefringence_at_long_wavelengths": 0.003, "birefringence_at_589_nm": 0.002, "abbe_number": 21, "onset_of_direct_absorption_at_1_per_μm_eV": 4.11, "onset_above_band_gap_eV": 1.07, "onset_of_direct_absorption_at_10_per_μm_eV": 4.27, "direct_absorption_at_589_nm_per_μm": 0, "efficiency_of_an_ideal_solar_cell_0.5_μm_thick_by_direct_absorption_percent": 0.2}, "structure": {"cell": {"a": 6.25, "b": 6.258, "c": 10.816, "beta": 125.13}, "sites": [["K", "4e", 0.2542, 0.0201, 0.7504], ["Ac", "2a", 0, 0, 0], ["Np", "2d", 0.5, 0, 0.5], ["O", "4e", 0.2148, 0.013, 0.2762], ["O", "4e", 0.2759, 0.6935, 0.0307], ["O", "4e", 0.3423, 0.2435, 0.033]], "relaxed_in": "r²SCAN", "starting_structure": "a calculated one from the Alexandria database"}, "ground_state": {"method": "r²SCAN", "program": "dft", "energy_above_hull_meV_per_atom": 27, "magnetic_order": "none"}, "notes_on_the_results": {"notes": ["Every transition is moved up by 1.74 eV, which makes the least direct gap 3.04 eV, as in HSE06. That is also its band gap.", "The transition across r²SCAN's least direct gap, at Γ, is forbidden or nearly so: its Kane energy 2|p|²/m is under 0.01 eV. The first transition at that point whose mean Kane energy is 1 eV or more lies 1.54 eV higher.", "Direct absorption that is under 1 per μm, but can still matter in a thick piece, begins at the least direct gap of 3.04 eV.", "Up to 10 eV, the mean ε₂, smoothed by 0.1 eV, has 5 peaks, of which the lowest in energy and the most prominent are 6.8 at 4.6 eV, 4.0 at 6.1 eV, 6.6 at 7.1 eV and 3.7 at 8.4 eV.", "Sunlight (AM1.5G) offers 1.7 mA/cm² above the band gap of 3.04 eV, of which a film 500 nm thick on a mirror, with no reflection at its front, absorbs 0.1. With only the radiative loss of a perfect absorber with that gap, a film's efficiency would be 0.2%. That is as uncertain as the absorption near the edge.", "The shift exceeds the gap that it corrects, so the strength of the absorption near the edge is uncertain. With an empty 5f shell, the real absorption can begin far under HSE06's gap. UO₃'s begins about 1 eV under it (Wei et al., Chem. Sci. 16, 6744, 2025), and uranyl salts absorb from 2.5 eV (Skrodzki et al., Sci. Rep. 8, 11629, 2018), though our HSE06 gives UO₂F₂ a gap of 5.0 eV. If p, d or f levels of Np form a band edge, spin–orbit coupling mixes them, which can brighten a weak or forbidden transition, though not one that parity forbids. r²SCAN misplaces the f levels of Np, so the transitions from or to them are unreliable.", "Spin–orbit coupling, which is left out, narrows the least direct gap by 0.52 eV, and may move the onsets by as much. The Abbe number would be lower, with the edge so near to blue light. A solar cell's efficiency could be far from this one."]}, "run_times": {"this_property": ["HSE06 single point with band energies (20 atoms, 40 k-points, bands at 4 k-points): 7.1 min on 32 vCPUs (Intel Xeon).", "r²SCAN single point with independent-particle optics, 2 runs (20 atoms, 60 k-points): 38 s (1 k-point for the optics, 76 empty bands) and 20 min (118 empty bands, k·p interpolation between the k-points) on 4 vCPUs (AMD EPYC).", "Together these used 5.2 vCPU-hours."]}}